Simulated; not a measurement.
{"formula": "KSn2Cl5", "space_group": "I4/mcm", "property": "effective masses", "method": {"name": "r²SCAN+rVV10 without spin–orbit coupling or phonons, as the bare bands' conductivity masses, averaged over each edge's carriers at 300 K", "program": "The DFT code and BoltzTraP2 26.3.1", "known_error": "In our tests against HSE06 with spin–orbit coupling, r²SCAN's mean masses were 8% off for the electrons of 12 semiconductors and 13% off for the holes of nine, which were mostly too light."}, "notes": ["A carrier's mass is the harmonic mean over directions.", "The distance to the next band is the least at one k-point, among the states within 0.1 eV of the edge.", "Spin–orbit coupling on its heavy atoms can change the masses markedly.", "Values are capped at 50 mₑ. A heavier mass is only rough, and the interpolation's noise can make it far too light.", "Coordinates of k are in the reciprocal axes of the conventional cell.", "The remaining notes are on the crystal's structure and ground state.", "The gap of a halide in r²SCAN+rVV10 is typically 25 to 35% too narrow, by our tests."], "values": {"electron_mass_mₑ": 0.56, "electron_masses_by_direction_mₑ": {"in the ab plane": 0.38, "along c": "over 50"}, "electron_density_of_states_mass_mₑ": 1.3, "effective_density_of_conduction_states_at_300_K_per_cm3": 3.8e+19, "conduction_bottom_at": "zone-boundary point k = (0, 0, 1)", "distance_to_the_next_conduction_band_eV": 0.26, "hole_mass_mₑ": 1.5, "hole_masses_by_direction_mₑ": {"in the ab plane": 1.5, "along c": 1.6}, "hole_density_of_states_mass_mₑ": 4.1, "effective_density_of_valence_states_at_300_K_per_cm3": 2.1e+20, "valence_top_at": "near k = (0.31, 0.31, 1)", "distance_to_the_next_valence_band_eV": 0.07}, "structure": {"cell": {"a": 7.92, "c": 13.712}, "sites": [["K", "4a", 0, 0, 0.25], ["Sn", "8h", 0.1723, 0.6723, 0], ["Cl", "4c", 0, 0, 0], ["Cl", "16l", 0.168, 0.668, 0.3626]], "relaxed_in": "r²SCAN+rVV10", "starting_structure": "a calculated one from the Materials Project"}, "ground_state": {"method": "r²SCAN+rVV10", "program": "dft", "energy_above_hull_meV_per_atom": 0, "magnetic_order": "none"}, "notes_on_the_results": {"notes": ["Electrons, whose edge lies at the zone-boundary point k = (0, 0, 1): 0.38 mₑ in the ab plane and 68 along c, with a harmonic mean of 0.56. Their density-of-states mass, with all bands and valleys, is 1.31 mₑ. At the edge's own wavevector, the next band lies 0.28 eV higher. Among the states within 0.1 eV of the edge, that vertical distance falls to about 0.26 eV."]}, "run_times": {"this_property": ["r²SCAN+rVV10 single point with band energies, 6 runs (16 atoms, 3×3×3 k-mesh): from 8 s (bands at 20 k-points) to 24 s (bands at 320 k-points) on 16 vCPUs (AMD EPYC), summing to 1.8 min.", "r²SCAN+rVV10 single point with band energies (16 atoms, 3×3×3 k-mesh, bands at 1 k-point): 9 s on 4 vCPUs (AMD EPYC).", "BoltzTraP2, band interpolation and Boltzmann transport (16 atoms, 6 bands, 446 irreducible k-points): 15 s on 4 vCPUs (AMD EPYC).", "Together these used 30 vCPU-minutes."]}}